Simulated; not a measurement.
{"property": "capture of carriers at a defect's level", "host": "α-Al₂O₃", "formula": "Al2O3", "space_group": "R-3c", "defect": "Ga on a site of Al next to an interstitial O", "symbol": "Ga_Al–O_i", "level": "(-1/-2)", "series": ["Capture at the levels of Ga_Al–O_i in α-Al₂O₃", "Capture at the (-1/-2) level of Ga_Al in α-Al₂O₃, alone and with a neighbouring defect", "Capture at the (-1/-2) level of O_i in α-Al₂O₃, alone and with a neighbouring defect"], "method": "Every value is calculated by DFT, and not measured, in our plane-wave PAW DFT code. Each is under its method's name: the screened hybrid HSE06; DD-r²SCAN, which is r²SCAN with a share of 1/ε∞ = 0.322 of unscreened exact exchange; the middle-range hybrid HISS; or plain r²SCAN, whose gap is too narrow. The cell has 190 sites, on r²SCAN's lattice, with one mean-value k-point and smooth cutoffs centred on 510 eV (HSE06 and HISS) and 540 eV (DD-r²SCAN and r²SCAN). Each charge's start came from a search of many sites, shapes and spins in r²SCAN and HSE06, on an earlier build. HSE06 relaxed those starts. To find two states that a downhill path joins, one charge's structure is then given the other charge and relaxed. Each method relaxed both states at those spins, and followed each along the line through the minima, with closed shells kept unpolarised. Lower electronic states were searched for at both minima's structures, and not at the other points. The points take a looser SCF tolerance than the default, which moved a test's energy by under 0.2 meV. Where the carrier leaves its orbital on the defect, the difference of the two curves is extended as a straight line. Levels have Kumagai and Oba's correction (Phys. Rev. B 89, 195205), and count from that method's own band edges. The ions beyond the cell are added, as a second vibration that a point charge displaces, to the relaxation energies, Huang–Rhys factors, light, barriers and cross-sections. Cross-sections follow Alkauskas, Yan and Van de Walle (Phys. Rev. B 90, 075202), on each method's anharmonic curves. All take HSE06's electron–phonon coupling with the bands within 26 meV of the edge, uncorrected for the cell's charge, and a point charge's Sommerfeld factor at HSE06's harmonic mean mass. That analysis is by our own code. There is no spin–orbit coupling, dispersion term, vibrational entropy or narrowing of the gap by vibrations.", "lab_check": {"result": "This kind missed most of the marks that were set before it was compared with measurements. Only its levels passed. The figures are HSE06's, mostly for Si, Ge and GaN, and no gate oxide or silicon nitride was checked.", "levels": "Passed in HSE06 and DD-r²SCAN, and missed in the other two. 55 of 57 were found, and missed by 0.13 eV on average (10% of the gap), and by up to 0.67. DD-r²SCAN's missed by 0.13, HISS's by 0.18 and r²SCAN's by 0.28. Differences within a host missed by 0.14 eV, which is 90% of their mean size, though those over 0.2 eV had the right sign in 93% of pairs. The only three in oxides (Ga₂O₃ and ZnO) were all about 0.4 eV too shallow (34 to 71% of their depth). HSE06's gaps of GaN and AlN are 8% too narrow, and the other hybrids' 5 to 16% too wide. Oxides' gaps may be further off.", "relaxation_energies": "Missed. 20 were too large by 0.17 eV on average (53% of the measured mean), as an offset and not a factor, and the other hybrids' were larger still. In GaN about 0.07 eV of that comes from how the measured ones are defined. Changes within a host were good to 28%, and those over 0.1 eV had the right sign in 96% of pairs. Ten phonon energies were 37% too low, largely as they leave out the ions beyond the cell.", "light": "Missed. All 16 energies were too low, by 0.45 eV on average (17%; DD-r²SCAN's missed by 12% and HISS's by 11%) and by up to 1.3 in ZnO, though changes over 0.2 eV within a host all had the right sign. Ten widths in GaN were within 11% on average, but their order was unreliable.", "cross_sections": "Missed badly. 30 of 44 got a value. The 16 that release under three times their relaxation energy were off by a median factor of 10, and by up to 10⁵. The other 14 were off by a median factor of about 6,000, and by up to 10¹⁰ or more, nearly all too low, as were all 7 at attractive centres.", "barriers": "Missed. The cross-sections' own had a value for only 11, which missed by 0.02 eV on average, or as much as their size. Of the 16 classical barriers on the curves, 8 were under 0.1 eV, and the rest were 0.12 to 2.3 eV. So a high barrier or a small cross-section here doesn't show that the real capture is slow."}, "known_error": "A random sample, of 69 levels of 25 defects, was repeated in HSE06 in a cell about twice as large, at one k-point. In gaps over 2 eV the levels moved by 0.3% of the gap on average, the relaxation energies by 1.5% of their mean and the barriers by 5% of theirs. In narrower gaps those were 1.3%, 7% and 27%, the last mostly in a few cases. Cross-sections typically moved under twofold, but at worst by over 10⁵ (in Ge). By the later, fuller set of those repeats, about one in nine distances between the minima, and one in seven Huang–Rhys factors, moved by 10% or more. Searching 26 crossings in all coordinates changed their barriers by about 20% of their mean, and lowered 5 by over 0.1 eV. In a small cell, VASP's HSE06 repeated 172 sums of the two relaxation energies to 0.3% of their mean in the wider gaps, and to 0.5% in the narrower. In one more it ended in another electronic state, and was 55% higher. A barrier that rests on an extended curve is rough. Searching 61 defects again, with three times the random moves, found a lower state at 7 of their 183 stable charges (4%).", "definitions": "Q is the mass-weighted distance along the straight line from the higher charge's minimum (x = 0) to the lower's (x = 1). A charge's relaxation energy is its energy at the other's structure above its own minimum. Its phonon energy is from the cell's curvature along Q about that minimum, and its Huang–Rhys factor counts the phonons in its relaxation. A barrier on the curves is the least classical energy at which the two states meet, with the carrier at its band's edge. Tunnelling or a crossing off the line can make a real activation energy far lower, and a repulsive centre's field adds to it. Marcus's is (released − λ)²/4λ, for the mean relaxation energy λ, where the two are within twofold. A capture is inverted if it releases more than the final charge's relaxation energy. Light's energies are vertical ones, between the level and that band's edge. They're given where they lie in the gap and both charges keep the carrier on the defect, and don't show that it glows. A width is at half height, for a Gaussian. It takes one vibration along the line for all those in the cell, and so is narrower than they would give wherever soft and stiff ones both take part. A cross-section is for direct capture by many phonons alone, into one final structure, and is the coefficient over √(3kT/m), with the density-of-states mass. It leaves out capture through excited or hydrogen-like states, other vibrations, Auger capture and light, so a real one can be far larger. The carrier is taken to be in its band, though many oxides trap holes by themselves. A host's atom between the sites, with an empty site beside it, has sometimes just swung aside by about 1 Å, with its bonds whole. A small v is a vacancy.", "notes_with_values_in_HSE06_unless_they_name_another_method": ["Some of these results are doubtful; see the notes after them."], "band_gap_eV": {"HSE06": 8.11, "DD-r²SCAN": 10.15, "HISS": 9.45, "r²SCAN": 7.15}, "level_above_valence_band_eV": {"HSE06": 3.79, "DD-r²SCAN": 4.82, "HISS": 4.28, "r²SCAN": 3.1}, "distance_between_the_minima_u½Å": {"HSE06": 3.4, "DD-r²SCAN": 3.63, "HISS": 3.58, "r²SCAN": 3.32}, "longest_move_of_an_atom_Å": {"HSE06": 0.37, "DD-r²SCAN": 0.4, "HISS": 0.39, "r²SCAN": 0.37}, "part_of_each_relaxation_energy_from_ions_beyond_the_cell_eV": 0.39, "states": [{"charge": -1, "net_spin_μB": 1, "structure_in_HSE06": "One O lies between the sites, with 3 Al at 1.85 to 2.05 Å, 3 O at 1.86 to 2.35 Å and 1 Ga at 2.30 Å. One Ga lies on a 6-fold site of Al, with 7 O at 1.90 to 2.30 Å. Those two atoms are 2.30 Å apart. Of the host's other atoms, these have drawn apart: Al–O from 1.97 to 2.73 Å.", "relaxation_energy_eV": {"HSE06": 2.45, "DD-r²SCAN": 2.77, "HISS": 2.73, "r²SCAN": 2.17}, "phonon_energy_meV": {"HSE06": 43, "DD-r²SCAN": 43, "HISS": 43, "r²SCAN": 43}, "Huang_Rhys_factor": {"HSE06": 52.0, "DD-r²SCAN": 59.0, "HISS": 58.0, "r²SCAN": 45.0}}, {"charge": -2, "net_spin_μB": 0, "structure_in_HSE06": "One O lies between the sites, with 3 Al at 1.85 to 1.89 Å, 1 Ga at 2.02 Å and 3 O at 2.14 to 2.32 Å. One O lies between the sites, with 4 Al at 1.87 to 1.92 Å and 4 O at 2.14 to 2.42 Å. One Ga lies 0.35 Å from a 6-fold site of Al, with 7 O at 1.88 to 2.34 Å. A 4-fold site of O is empty, 1.07 Å from the O, 1.14 Å from the O and 3.09 Å from the Ga.", "relaxation_energy_eV": {"HSE06": 2.79, "DD-r²SCAN": 3.04, "HISS": 3.04, "r²SCAN": 2.63}, "phonon_energy_meV": {"HSE06": 50, "DD-r²SCAN": 51, "HISS": 51, "r²SCAN": 50}, "Huang_Rhys_factor": {"HSE06": 51.0, "DD-r²SCAN": 56.0, "HISS": 56.0, "r²SCAN": 48.0}}], "electron_capture": {"reaction": "Ga_Al–O_i(-1) + e⁻ → Ga_Al–O_i(-2)", "centre": "repulsive", "energy_released_eV": {"HSE06": 4.32, "DD-r²SCAN": 5.33, "HISS": 5.16, "r²SCAN": 4.05}, "Marcus's_barrier_eV": {"HSE06": 0.28, "DD-r²SCAN": 0.51, "HISS": 0.45, "r²SCAN": 0.28}, "emitted_light_eV": {"HSE06": 1.53, "DD-r²SCAN": 2.29, "HISS": 2.12, "r²SCAN": 1.42}, "its_width_at_0_K_eV": {"HSE06": 0.84, "DD-r²SCAN": 0.86, "HISS": 0.87, "r²SCAN": 0.82}, "absorbed_light_that_frees_the_carrier_eV": {"HSE06": 6.77, "DD-r²SCAN": 8.1, "HISS": 7.89, "r²SCAN": 6.22}, "direct_multiphonon_cross_section_at_300_K_cm²": {"HSE06": 2.2e-19, "DD-r²SCAN": 3.5e-22, "HISS": 2.3e-21, "r²SCAN": 3.4e-19}, "its_range_among_the_hybrids_in_decades": 2.8, "in_HSE06": {"coupling_eV_per_u½Å": 0.032, "coupling_taken_at": "Ga_Al–O_i(-2)", "Sommerfeld_factor_at_300_K": 0.011, "coefficient_at_300_K_cm³_per_s": 4.1e-12, "cross_section_cm²": {"150 K": 2.1e-20, "450 K": 1.1e-18}, "its_activation_energy_near_300_K_eV": 0.1}}, "hole_capture": {"reaction": "Ga_Al–O_i(-2) + h⁺ → Ga_Al–O_i(-1)", "centre": "attractive", "energy_released_eV": {"HSE06": 3.79, "DD-r²SCAN": 4.82, "HISS": 4.28, "r²SCAN": 3.1}, "barrier_rests_on_an_extended_curve_in": "HSE06, DD-r²SCAN, HISS and r²SCAN", "barrier_on_the_curves_eV": {"DD-r²SCAN": "0.6 to 1.0, by where the extension begins", "r²SCAN": "0.1 to 0.2, by where the extension begins"}, "Marcus's_barrier_eV": {"HSE06": 0.13, "DD-r²SCAN": 0.32, "HISS": 0.17, "r²SCAN": 0.05}, "emitted_light_eV": {"HSE06": 1.34, "DD-r²SCAN": 2.05, "HISS": 1.55, "r²SCAN": 0.93}, "its_width_at_0_K_eV": {"HSE06": 0.72, "DD-r²SCAN": 0.76, "HISS": 0.76, "r²SCAN": 0.64}, "absorbed_light_that_frees_the_carrier_eV": {"HSE06": 6.58, "DD-r²SCAN": 7.86, "HISS": 7.32, "r²SCAN": 5.73}, "doubts_on_the_cross_section": "With the coupling at Ga_Al–O_i(-2) instead, HSE06 gives 2e-17 cm². An attractive centre often captures much faster through its hydrogen-like states.", "direct_multiphonon_cross_section_at_300_K_cm²": {"HSE06": 2.1e-16, "HISS": 3e-17}, "its_range_among_the_hybrids_in_decades": 0.8, "in_HSE06": {"coupling_eV_per_u½Å": 0.014, "coupling_taken_at": "Ga_Al–O_i(-1)", "Sommerfeld_factor_at_300_K": 31.0, "coefficient_at_300_K_cm³_per_s": 1.7e-09, "cross_section_cm²": {"150 K": 2.3e-16, "450 K": 3.1e-16}, "its_activation_energy_near_300_K_eV": 0.01}}, "agreement_between_methods": {"the_level_lies": {"in the gap's lower half": "HSE06, DD-r²SCAN, HISS and r²SCAN"}, "the_lower_barrier_on_the_curves_is": {"the electron's": "HSE06", "neither, within 0.05 eV or both too high": "HISS"}, "the_electron's_capture_is": {"inverted": "HSE06, DD-r²SCAN, HISS and r²SCAN"}, "the_hole's_capture_is": {"inverted": "HSE06, DD-r²SCAN, HISS and r²SCAN"}, "range_of_λ_among_the_hybrids_as_percent_of_its_mean": 10}, "atoms_in_HSE06": {"orbital_that_takes_the_carrier": "By Löwdin's projections at x = 0.5 and one k-point, which can make like atoms differ, it has 41% on O2 (mostly p), 38% on O1 (mostly p), 6% on O5 (mostly p) and 5% on O10 (mostly p), and 1% on the half of the atoms that is furthest from the defect.", "bonds_and_near_distances_that_change_most_Å_from_-1_to_-2": ["Al4–O2 2.559 → 1.919", "Al4–O11 2.000 → 2.355", "O12–Al4 2.008 → 2.342", "O1–Ga1 2.303 → 2.024", "O1–O2 1.86 → 2.14", "O7–Ga1 2.141 → 2.337", "Al3–O9 2.054 → 2.230"], "columns": "atom | place at x = 0, in Å from the defect's middle | move to x = 1, in Å | moments at x = 0 and 1, in μB | Bader charges likewise", "nearest_atoms": ["O1 | 0.34 0.37 1.03 | -0.06 0.06 -0.10 | 0.41 0.00 | -1.32 -1.65", "Ga1 | -0.34 -0.37 -1.03 | 0.05 0.06 0.18 | 0.01 0.00 | 2.04 2.04", "Al1 | 2.02 0.90 0.45 | -0.01 -0.01 -0.02 | 0.00 0.00 | 2.58 2.58", "Al2 | -0.34 -0.38 2.60 | 0.03 0.06 -0.07 | 0.01 0.00 | 2.59 2.59", "O2 | 0.35 1.48 2.53 | -0.12 0.02 0.26 | 0.45 0.00 | -1.31 -1.71", "O3 | -1.31 -1.83 -0.31 | 0.01 0.01 0.00 | 0.00 0.00 | -1.61 -1.61", "O4 | -1.27 1.19 -0.46 | -0.08 0.02 -0.05 | 0.01 0.00 | -1.60 -1.60", "O5 | 1.48 -0.63 -0.51 | 0.07 -0.03 -0.01 | 0.04 0.00 | -1.59 -1.63", "Al3 | -0.36 2.30 1.04 | 0.05 -0.08 0.12 | 0.01 0.00 | 2.59 2.59", "O6 | 0.36 0.88 -2.52 | 0.01 -0.01 0.03 | 0.00 0.00 | -1.65 -1.66", "O7 | -1.86 -0.43 -2.54 | -0.02 0.01 -0.02 | 0.00 0.00 | -1.67 -1.69", "O8 | 0.37 -1.71 -2.56 | 0.01 -0.01 -0.01 | 0.00 0.00 | -1.67 -1.68", "O9 | -1.11 3.62 -0.34 | -0.01 0.02 -0.02 | 0.00 0.00 | -1.72 -1.72", "O10 | 1.37 2.52 4.16 | 0.14 0.06 0.03 | 0.04 0.00 | -1.70 -1.73", "Al4 | -0.37 2.32 4.84 | 0.09 -0.13 -0.33 | 0.01 0.00 | 2.59 2.59", "O11 | -1.84 2.35 6.20 | -0.04 0.00 0.03 | 0.00 0.00 | -1.73 -1.72", "O12 | 0.35 3.61 6.20 | 0.02 0.03 0.02 | 0.00 0.00 | -1.72 -1.72"]}, "curves_in_HSE06": {"columns": "x | Q in u½Å | the cell's energy in eV above its own minimum, of Ga_Al–O_i(-1) | of Ga_Al–O_i(-2). Brackets mark a point that the curve leaves out, as one charge's electrons are changing their state there or before it, and a dash one that wasn't obtained.", "points": ["-0.91 | -3.11 | 2.622 | (8.228)", "-0.69 | -2.35 | 1.420 | 6.563", "-0.47 | -1.59 | 0.619 | 5.007", "-0.25 | -0.84 | 0.162 | 3.636", "0.00 | 0.00 | 0.000 | 2.395", "0.25 | 0.85 | 0.150 | 1.408", "0.50 | 1.70 | 0.566 | 0.672", "0.75 | 2.55 | 1.210 | 0.186", "1.00 | 3.40 | 2.054 | 0.000", "1.22 | 4.16 | (2.910) | 0.200", "1.38 | 4.69 | – | 0.645", "1.53 | 5.20 | – | 1.457", "1.67 | 5.67 | – | 2.670"]}, "host_crystal": {"primitive_cell_Å": ["-4.7596 0.0000 0.0000", "2.3798 -4.1219 0.0000", "-2.3798 1.3740 4.3321"], "supercell_matrix": [[-2, -3, -1], [0, 2, -1], [3, 0, -1]], "nearest_image_Å": 12.7, "means_over_directions_in_r²SCAN": {"optical_permittivity": 3.1, "static_permittivity": 10.1, "mean_longitudinal_optical_phonon_meV": 108}, "masses_of_one_band_and_valley_in_HSE06": {"electron": {"density_of_states": 0.38, "harmonic_mean": 0.38}, "hole": {"density_of_states": 2.1, "harmonic_mean": 0.9}}}, "notes_on_the_results": {"notes_with_values_in_HSE06_unless_they_name_another_method": ["Ga_Al–O_i(-1) is never the lowest charge (a negative U), by at least 0.37 eV: 0 and -2 are equal at 4.16 eV from the valence band's edge.", "In DD-r²SCAN the range of the hole's barrier includes an extension from a point at which two orbitals seem to mix, which tends to be too high."]}, "run_times": ["HSE06 relaxation and search for lower electronic states in our DFT code, 3 runs (191 atoms): 17 to 27 s each on one H100.", "HSE06 in our DFT code: both charges' relaxations, the points of both curves, and the searches for lower electronic states (191 atoms): 148 s on one H100.", "HSE06 relaxation of the perfect supercell, and band edges in the primitive cell, in our DFT code (190 atoms): 22 s on one H200.", "HSE06 electron–phonon couplings with the band edges in our DFT code (191 atoms): 104 s on one H100.", "DD-r²SCAN in our DFT code: both charges' relaxations, the points of both curves, and the searches for lower electronic states (191 atoms): 201 s on one H100.", "DD-r²SCAN relaxation of the perfect supercell, and band edges in the primitive cell, in our DFT code (190 atoms): 14 s on one H200.", "HISS in our DFT code: both charges' relaxations, the points of both curves, and the searches for lower electronic states (191 atoms): 197 s on one H100.", "HISS relaxation of the perfect supercell, and band edges in the primitive cell, in our DFT code (190 atoms): 28 s on one H200.", "r²SCAN in our DFT code: both charges' relaxations, the points of both curves, and the searches for lower electronic states (191 atoms): 497 s on 32 vCPUs (Intel Xeon 6975P-C).", "r²SCAN relaxation of the perfect supercell, and band edges in the primitive cell, in our DFT code (190 atoms): 12 s on 32 vCPUs (AMD EPYC)."]}